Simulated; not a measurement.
{"formula": "Cs2Na3InO4", "space_group": "P2_1/c", "property": "spin–orbit splittings at the band edges", "method": {"name": "r²SCAN with spin–orbit coupling", "program": "dft", "known_error": "In our tests on 11 semiconductors with no atom heavier than tellurium, r²SCAN's split-off energies were typically 5% under the measured ones (in Carrier and Wei, arXiv:cond-mat/0403409), while its gaps are usually too narrow, and its spin splittings have had only one test against measurement (Sakano et al., arXiv:1205.3005)."}, "notes": ["The bands, and so the gap, were made self-consistent with spin–orbit coupling, with no atom moved.", "The crystal has an inversion, which with time reversal keeps every level twofold, so no band's spins are split.", "The remaining notes are on the crystal's structure and ground state.", "The gap in r²SCAN is typically 20 to 30% too narrow, by our tests."], "structure": {"cell": {"a": 6.347, "b": 10.177, "c": 12.49, "beta": 111.71}, "sites": [["Cs", "4e", 0.2171, 0.2285, 0.1085], ["Cs", "4e", 0.2226, 0.0025, 0.8642], ["Na", "4e", 0.111, 0.7451, 0.2006], ["Na", "4e", 0.1369, 0.0105, 0.4314], ["Na", "4e", 0.409, 0.5283, 0.7944], ["In", "4e", 0.3982, 0.7158, 0.0641], ["O", "4e", 0.2383, 0.5653, 0.1223], ["O", "4e", 0.2586, 0.1798, 0.3502], ["O", "4e", 0.2791, 0.6896, 0.8865], ["O", "4e", 0.287, 0.6075, 0.6085]], "relaxed_in": "r²SCAN", "starting_structure": "a calculated one from the Materials Project"}, "values": {"r²SCAN_gap_without_the_coupling_eV": 2.82, "r²SCAN_gap_with_the_coupling_eV": 2.82, "valence_top_at": "Γ", "conduction_bottom_at": "Γ", "valence_spin_splitting_meV": 0, "valence_spin_splitting_coefficient_α_eV_Å": 0, "conduction_spin_splitting_meV": 0, "conduction_spin_splitting_coefficient_α_eV_Å": 0}, "ground_state": {"method": "r²SCAN", "program": "dft", "energy_above_hull_meV_per_atom": 0, "magnetic_order": "none"}, "notes_on_the_results": {"notes": ["Without the coupling, neither edge is a threefold level that lies clear of the other bands, so no split-off energy is given."]}, "run_times": {"this_property": ["r²SCAN+SOC single point with band energies (40 atoms, 16 k-points, with a search for the band edges over many further k-points): 35 s on 16 vCPUs (AMD EPYC)."]}}